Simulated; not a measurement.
{"formula": "ScMgIn6", "space_group": "P4/mmm", "property": "plasma frequency and Fermi velocity", "method": {"name": "r²SCAN", "program": "The DFT code and BoltzTraP2 26.3.1", "known_error": "In our tests on 28 metals, its plasma frequencies missed the measured ones by 13% in the median and were mostly too high, most of all in the magnets Fe and FeSn, at 1.7 and 2.6 times the measured."}, "notes": ["BoltzTraP2 interpolated the bands from 704 irreducible k-points. The sums over the Fermi surface are at 300 K, without spin–orbit coupling. The plasma frequency is Drude's, unscreened. All electrons are taken to have one mean free path λ, which isn't calculated. Correlations that make electrons heavier are left out."], "structure": {"cell": {"a": 6.479, "c": 4.457}, "sites": [["Sc", "1a", 0, 0, 0], ["Mg", "1c", 0.5, 0.5, 0], ["In", "2f", 0, 0.5, 0], ["In", "4k", 0.2506, 0.2506, 0.5]], "relaxed_in": "r²SCAN", "starting_structure": "a calculated one from the Alexandria database"}, "values": {"plasma_frequency_eV": 6.44, "rms_fermi_velocity_1e5_m_per_s": 8.57, "resistivity_times_mean_free_path_1e-16_ohm_m2": 10.7, "lowest_plasma_frequency_eV": 6.37, "highest_plasma_frequency_eV": 6.47, "resistivity_times_mean_free_path_along_best_axis_1e-16_ohm_m2": 10.7, "resistivity_times_mean_free_path_along_worst_axis_1e-16_ohm_m2": 10.8}, "ground_state": {"method": "r²SCAN", "program": "dft", "energy_above_hull_meV_per_atom": 41, "magnetic_order": "none"}, "notes_on_the_results": {"notes": ["The plasma frequency is 6.47 eV in the ab plane and 6.37 along c, with a root mean square of 6.44. On their own k-mesh, these sums have 0.50 states per eV and atom at the Fermi level.", "The resistivity times λ is 10.7 × 10⁻¹⁶ Ω m² in the ab plane and 10.8 along c, with a harmonic mean of 10.7."]}, "run_times": {"this_property": ["r²SCAN single point with band energies, 2 runs (8 atoms, 216 k-points): 7 s (bands at 54 k-points) and 9 s (bands at 120 k-points) on 4 vCPUs (AMD EPYC).", "r²SCAN single point with band energies, 5 runs (8 atoms, 216 k-points): from 10 s (bands at 320 k-points) to 16 s (bands at 704 k-points) on 16 vCPUs (AMD EPYC), summing to 60 s.", "BoltzTraP2, band interpolation and Boltzmann transport, 4 runs (8 atoms, 6 bands): from 9 s (54 irreducible k-points) to 14 s (704 irreducible k-points) on 4 vCPUs (Intel Xeon), summing to 43 s.", "Together these used 20 vCPU-minutes."]}}